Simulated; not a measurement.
{"formula": "AsSe", "space_group": "P2_12_12_1", "property": "refractive index and optical absorption", "method": {"name": "r²SCAN+rVV10 by independent particles, moved to HSE06's gap, without excitons, local fields, phonons or spin–orbit coupling", "program": "dft", "known_error": "In our tests on 54 crystals with direct gaps over 1.2 eV, it missed the refractive index measured below the gap by 3% on average, while Abbe numbers were about a quarter too high, and absorption near the edge was often only half the measured."}, "notes": ["Local fields would lower the index and the absorption most for light polarised perpendicular to its chains.", "The onsets share the error of HSE06's gap. In our tests on 150 semiconductors to which it gave 1 to 4 eV, HSE06 missed the measured gap by 0.3 eV on average, and was up to about 1 eV too narrow in ionic ones.", "Coordinates of k are in the reciprocal axes of the conventional cell."], "caution": "The crystal's structure or ground state is in some doubt; see the notes after the results.", "values": {"refractive_index_at_long_wavelengths": 3.11, "electronic_permittivity": 9.65, "refractive_index_at_589_nm": 3.87, "refractive_index_at_589_nm_by_polarisation": {"along a": 3.9, "along b": 4.29, "along c": 3.38}, "birefringence_at_long_wavelengths": 0.295, "birefringence_at_589_nm": 0.918, "abbe_number": null, "onset_of_direct_absorption_at_1_per_μm_eV": 1.76, "onset_above_band_gap_eV": 0.42, "onset_of_direct_absorption_at_10_per_μm_eV": 2.06, "direct_absorption_at_589_nm_per_μm": 13, "efficiency_of_an_ideal_solar_cell_0.5_μm_thick_by_direct_absorption_percent": 20.6}, "measured": ["Measured on As50Se50 (amorphous): refractive index 3.101 (film, at 632.8 nm, after halogen lamp exposure).", "Measured on AsSe (amorphous): refractive index 2.632 (film, at 1240 nm, as evaporated, transmission interference fringes).", "Measured on AsSe (amorphous): refractive index 2.733 (film, at 1240 nm, annealed at 150 C then light-exposed, transmission interference fringes)."], "structure": {"cell": {"a": 5.803, "b": 6.967, "c": 10.94}, "sites": [["As", "4a", 0.0697, 0.1264, 0.1966], ["As", "4a", 0.2128, 0.584, 0.1401], ["Se", "4a", 0.101, 0.8795, 0.4329], ["Se", "4a", 0.1501, 0.6521, 0.789]], "relaxed_in": "r²SCAN+rVV10", "starting_structure": "a calculated one from the Alexandria database"}, "ground_state": {"method": "r²SCAN+rVV10", "program": "dft", "energy_above_hull_meV_per_atom": 115, "magnetic_order": "none"}, "notes_on_the_results": {"notes": ["Every transition is moved up by 0.50 eV, which makes the least direct gap 1.61 eV, as in HSE06. The band gap in HSE06 is 1.34 eV, and without phonons nothing is absorbed between the two.", "The transition across r²SCAN+rVV10's least direct gap, at a point near k = (0, 0.32, 0), is weak: its Kane energy 2|p|²/m is 0.15 eV, as a mean over polarisations (0.01 along a, 0.00 along b and 0.43 along c). The first transition at that point whose mean Kane energy is 1 eV or more lies 1.13 eV higher.", "Some polarisation reaches 1 per μm at 1.63 eV, and at 1.89 eV all of them do, a spread of 0.26 eV. By axis, it is first reached at 1.89 eV along a, 1.89 eV along b and 1.63 eV along c.", "Up to 9 eV, the mean ε₂, smoothed by 0.1 eV, has a peak of 13 at 3.8 eV.", "Light of 589 nm lies above the direct gap, so the index there is the real part of a complex one, which we haven't tested and which can change fast with the wavelength. The mean index doesn't rise from 656 nm to 486, where it is 3.76 and 3.67, so it has no Abbe number.", "Sunlight (AM1.5G) offers 35.1 mA/cm² above the band gap of 1.34 eV, of which a film 500 nm thick on a mirror, with no reflection at its front, absorbs 21.8 by direct transitions. With only the radiative loss of a perfect absorber with that gap, a film's efficiency would be 20.6%.", "The remaining notes are on the crystal's structure and ground state.", "The crystal's relaxation moved far from the starting structure.", "Another structure of this formula, a measured one (COD 9013605) in space group P2_1/c, made of separate As₄Se₄ molecules, lies 110 meV per atom below the crystal.", "At its size, the gap in r²SCAN+rVV10 is typically 20 to 40% too narrow, by our tests, and can be under half the real one."]}, "run_times": {"this_property": ["HSE06 single point with band energies (16 atoms, 54 k-points, bands at 8 k-points): 59 s on 32 vCPUs (Intel Xeon).", "r²SCAN+rVV10 single point with independent-particle optics (16 atoms, 90 k-points, 203 bands, k·p interpolation between the k-points): 2.7 min on 16 vCPUs (Intel Xeon).", "r²SCAN+rVV10 single point with independent-particle optics (16 atoms, 90 k-points, 1 k-point for the optics, 25 empty bands): 30 s on 16 vCPUs (AMD EPYC).", "Together these used 82 vCPU-minutes."]}}